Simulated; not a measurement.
{"formula": "Y4GeO8", "space_group": "Pnma", "property": "point defect", "of": {"defect": "Ge vacancy"}, "method": {"name": "HSE06 supercell at one k-point, with the atoms held where r²SCAN left them after a search in PBEsol, and corrected for its size", "program": "VASP 6.6.1, with our DFT code for the band gap and the permittivities, and pydefect 0.10.1 for the correction"}, "notes": ["Charges from +2 to −4 were calculated, in a supercell of 104 atoms whose images lie 8.9 Å apart. There, at one mean-value k-point, away from Γ, VASP relaxed 59 defect structures with PBEsol, and then, with r²SCAN, the best at each charge that the defect held. A relaxation stops, often at its first step in the second functional, once it is predicted to gain under 4 meV more in the first or 8 meV in the second, and that gain is counted. One that runs out of steps may have up to 50 meV left. The size correction (after Kumagai and Oba) uses a static permittivity of 11.3 to 15.3 by axis.", "Only the nearest neighbours are listed, so longer bonds may be left out.", "The remaining notes are on the crystal's structure and ground state.", "The gap in r²SCAN is typically 20 to 30% too narrow, by our tests."], "caution": "Some of these results are doubtful; see the notes after them.", "structure": {"cell": {"a": 18.201, "b": 7.098, "c": 5.438}, "sites": [["Y", "4c", 0.0202, 0.25, 0.0251], ["Y", "4c", 0.2157, 0.25, 0.0289], ["Y", "8d", 0.0975, 0.0067, 0.531], ["Ge", "4c", 0.3205, 0.25, 0.491], ["O", "4c", 0.1215, 0.25, 0.2767], ["O", "4c", 0.1214, 0.25, 0.7764], ["O", "4c", 0.3356, 0.25, 0.8132], ["O", "4c", 0.4016, 0.25, 0.3114], ["O", "8d", 0.0095, 0.5258, 0.2575], ["O", "8d", 0.2261, 0.5557, 0.8645]], "relaxed_in": "r²SCAN", "starting_structure": "a guess, made by putting other elements into another crystal's structure, and relaxing or resizing it with learned potentials"}, "values": {"host_band_gap_eV": 5.0, "stable_charges": [2, 0, -2, -4], "transition_levels": [{"charges": "+2/0", "above_valence_band_eV": 0.73, "below_conduction_band_eV": 4.27}, {"charges": "0/-2", "above_valence_band_eV": 1.74, "below_conduction_band_eV": 3.27}, {"charges": "-2/-4", "above_valence_band_eV": 2.51, "below_conduction_band_eV": 2.5}]}, "ground_state": {"method": "r²SCAN", "program": "our DFT code", "energy_above_hull_meV_per_atom": 0, "magnetic_order": "none"}, "notes_on_the_results": {"notes": ["VASP then ran HSE06 on seven of the defect's structures and on the perfect cell, with the atoms held. Those are the states that were stable in r²SCAN or might become so, and the hybrid hasn't tested any other charge. The valence-band top is the perfect cell's highest level, moved by r²SCAN's step from its k-point to the true top, and the gap of 5.0 eV is HSE06's by our DFT code.", "As the Fermi level rises through the gap, the defect's charge goes from +2 to 0, then −2, then −4. (+2/0) lies 0.73 eV above the valence-band top and 4.27 eV below the conduction-band bottom. It takes more than one electron at once (negative U), and there the charge +1 lies 0.11 eV higher. (0/−2) lies 1.74 eV above the valence-band top and 3.27 eV below the conduction-band bottom. It takes more than one electron at once (negative U), and there the charge −1 lies 0.33 eV higher. (−2/−4) lies 2.51 eV above the valence-band top and 2.50 eV below the conduction-band bottom. It takes more than one electron at once (negative U), and there the charge −3 lies 0.16 eV higher.", "Counting from the valence-band top, the study from r²SCAN's energies, in the same gap, has (+2/+1) at 0.54 eV; (+1/0) at 0.81 eV; (0/−2) at 1.59 eV; (−2/−3) at 2.34 eV; (−3/−4) at 2.37 eV.", "At a charge of −4, its 4 nearest O (at first 1.77 Å away) move by 0.3 to 0.7 Å outwards. At a charge of −2, one O atom nearby moves 1.3 Å away from the site, and then has 1 Ge at 1.97 Å and 3 Y at 2.30 to 2.66 Å, while one other O atom moves 1.1 Å, and two O have formed a bond of 1.50 Å. At a charge of 0, one O atom nearby moves 1.6 Å, into the empty site, and then has 2 O at 1.46 Å. At a charge of +2, one O atom nearby moves 1.8 Å, into the empty site, and then has 2 O at 1.45 Å, while one other O atom moves 1.1 Å towards the site, and 4 atoms have between them formed 3 O–O bonds of 1.45 Å.", "At a charge of −1, HSE06 leaves a force of 1.7 eV/Å, net of any in the perfect cell, on an atom of a localised state that misses being stable by 0.33 eV, so that state might gain up to some tenths of an eV by relaxing.", "At a charge of +2 and 0 at least one starting structure didn't settle, or rearranged the whole cell, and is left out. At a charge of −2 or above, the vacancy's holes can bond the anions around it in many ways. So further starting structures brought those anions together, or moved one towards the empty site. The most promising new structures, if any, were also relaxed in r²SCAN, and count where it finds them clearly lower. A still lower one isn't ruled out.", "In the study in r²SCAN, the last hole at a charge of +2 is bound hardly more deeply, if at all, than one that traps itself in the perfect crystal, which gains 0.85 eV with its self-interaction avoided. So it may belong or pass to the host, and that charge may not be stable. HSE06 often makes so wide a gap too narrow, by a few tenths of an eV or, in the widest, by over 2 eV, so levels may lie further from one edge or both than is given, and one just inside the true gap may be missed."], "on_the_method": {"known_error": "This sort of defect wasn't checked systematically, but donors' levels deeper than 0.1 eV were 0.3 eV from measured ones on average, and anion vacancies' 0.5 eV."}}, "run_times": {"this_property": ["Our DFT code, r²SCAN single point (52 atoms, 16 k-points): 28 s on 4 vCPUs (Intel Xeon).", "Our DFT code, HSE06 single point with band energies (52 atoms, 12 k-points, bands at 1 k-point): 2.0 min on 32 vCPUs (AMD EPYC).", "Our DFT code, r²SCAN single point with band energies (52 atoms, 24 k-points, bands at 4 k-points): 14 s on 16 vCPUs (AMD EPYC).", "Our DFT code, r²SCAN DFPT Γ-point phonons, permittivity and Born charges with their ground state (52 atoms, 16 k-points, further k-points of its own for the field's response): 5.3 min on 16 vCPUs (Intel Xeon).", "pydefect, finite-size charge corrections, 55 runs: 2 to 4 s each on 4 vCPUs, summing to 2.2 min.", "Its runs, timed or not, include those on the perfect crystal, and the semilocal search for the defect's structures."]}}